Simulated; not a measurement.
{"formula": "C16H12N2O2", "space_group": "P-1", "property": "refractive index and optical absorption", "method": {"name": "r²SCAN+rVV10 by independent particles, moved to HSE06's gap, without excitons, local fields, phonons or spin–orbit coupling", "program": "dft", "known_error": "In our tests on three crystals of molecules or rare-gas atoms the refractive index was 6 to 9% too high, partly because their relaxed cells are denser than the measured ones."}, "notes": ["Local fields, which are strong in a molecule or a molecular ion, would lower the index most along its bonds, and can halve the birefringence, though they hardly changed a carbonate's.", "The onsets rest on HSE06's gap, which is too narrow in such crystals, and leave out excitons, which lower a real edge and so take back much of that error, or reverse it. In our two tests, that gap lay 0.3 and 0.4 eV above the measured edge of absorption.", "Coordinates of k are in the reciprocal axes of the conventional cell.", "The remaining notes are on the crystal's structure and ground state.", "In a crystal of molecules, the gap in r²SCAN+rVV10 was typically 35 to 45% narrower than by G₀W₀ in our tests."], "structure": {"cell": {"a": 5.742, "b": 6.592, "c": 8.651, "alpha": 77.88, "beta": 71.02, "gamma": 66.77}, "sites": [["C", "2i", 0.0016, 0.454, 0.209], ["C", "2i", 0.0577, 0.8052, 0.1015], ["C", "2i", 0.0547, 0.2561, 0.302], ["C", "2i", 0.2037, 0.0631, 0.8894], ["C", "2i", 0.2263, 0.2077, 0.4008], ["C", "2i", 0.2613, 0.8677, 0.9916], ["C", "2i", 0.2818, 0.5663, 0.307], ["C", "2i", 0.3347, 0.357, 0.404], ["H", "2i", 0.0328, 0.86, 0.7022], ["H", "2i", 0.1329, 0.4941, 0.8666], ["H", "2i", 0.27, 0.0499, 0.4752], ["H", "2i", 0.3614, 0.1132, 0.8036], ["H", "2i", 0.4645, 0.765, 0.9851], ["H", "2i", 0.4591, 0.3281, 0.4836], ["O", "2i", 0.3655, 0.7125, 0.3079], ["N", "2i", 0.1164, 0.602, 0.2055]], "relaxed_in": "r²SCAN+rVV10", "starting_structure": "a measured one from the Crystallography Open Database"}, "values": {"refractive_index_at_long_wavelengths": 1.88, "electronic_permittivity": 3.53, "refractive_index_at_589_nm": 1.95, "refractive_index_at_589_nm_by_polarisation": {"at 46° from c": 1.63, "at 20° from a": 2.05, "at 34° from b": 2.14}, "birefringence_at_long_wavelengths": 0.443, "birefringence_at_589_nm": 0.502, "abbe_number": 16, "onset_of_direct_absorption_at_1_per_μm_eV": 3.67, "onset_above_band_gap_eV": 0.07, "onset_of_direct_absorption_at_10_per_μm_eV": 3.7, "direct_absorption_at_589_nm_per_μm": 0, "efficiency_of_an_ideal_solar_cell_0.5_μm_thick_by_direct_absorption_percent": 0.6}, "ground_state": {"method": "r²SCAN+rVV10", "program": "dft", "energy_above_hull_meV_per_atom": 214, "magnetic_order": "none"}, "notes_on_the_results": {"notes": ["Every transition is moved up by 0.78 eV, which makes the least direct gap 3.67 eV, as in HSE06. The band gap in HSE06 is 3.60 eV, and without phonons nothing is absorbed between the two.", "The transition across r²SCAN+rVV10's least direct gap, at the zone-boundary point k = (0.5, 0.5, 0), is weak: its Kane energy 2|p|²/m is 0.73 eV, as a mean over polarisations. The first transition at that point whose mean Kane energy is 1 eV or more lies 0.98 eV higher. But absorption is strong just above that gap, so the transition across the least direct gap doesn't describe the edge.", "Some polarisation reaches 1 per μm at 3.67 eV, and at 4.04 eV all of them do, a spread of 0.37 eV. The first polarisation lies at 32° from c and the last at 54° from c, 86° apart.", "Up to 11 eV, the mean ε₂, smoothed by 0.1 eV, has 6 peaks, of which the lowest in energy and the most prominent are 2.3 at 3.9 eV, 3.8 at 5.1 eV, 6.9 at 5.8 eV and 4.7 at 6.4 eV.", "The remaining notes are on the crystal's structure and ground state.", "Its volume ends 7% smaller than in the measured structure from which it began. The calculation leaves out thermal and zero-point expansion."]}, "run_times": {"this_property": ["HSE06 single point with band energies (32 atoms, 40 k-points, bands at 7 k-points): 27 s on 16 vCPUs (AMD EPYC).", "r²SCAN+rVV10 single point with independent-particle optics (32 atoms, 60 k-points, 122 bands, k·p interpolation between the k-points): 17 s on 16 vCPUs (AMD EPYC).", "r²SCAN+rVV10 single point with independent-particle optics (32 atoms, 60 k-points, 1 k-point for the optics, 44 empty bands): 10 s on 16 vCPUs (AMD EPYC).", "Together these used 14 vCPU-minutes."]}}